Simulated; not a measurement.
{"formula": "Ca", "space_group": "Fm-3m", "property": "relaxed structure and ground state", "method": {"name": "PBE", "program": "dft", "in_general": "The crystal is relaxed with density functional theory in a plane-wave PAW code, using PBE, a GGA functional, with spin. DFT starts from a learned potential's guess (PET-MAD or PET-OMat) where that lies near the starting structure, and from the starting structure too where the guess goes far. A few collinear magnetic orders are tried wherever a moment survives, and the relaxation keeps the starting symmetry unless such an order lowers it. All this is at 0 K, for perfectly ordered crystals, without zero-point energy, spin–orbit coupling, a Hubbard U or long-range dispersion forces."}, "structure": {"cell": {"a": 5.526}, "sites": [["Ca", "4a", 0, 0, 0]], "relaxed_in": "PBE", "starting_structure": "a measured one from the Crystallography Open Database", "before_relaxation": {"space_group": "Fm-3m", "cell": {"a": 5.588}, "sites": [["Ca", "4a", 0, 0, 0]]}}, "values": {"volume_Å3_per_atom": 42.18, "density_g_per_cm3": 1.58, "formation_energy_eV_per_atom": 0.0, "band_gap_eV": 0.0, "magnetic_order": "none"}, "measured": ["Measured at 299 K: a = 5.588 Å (Bernstein and Smith, Acta Crystallographica, 1959; COD 9011033). The relaxed volume is 3.3% smaller."], "notes_on_the_results": {"notes": ["Relaxed Ca: space group Fm-3m, 1 atom in the primitive cell, 42.18 Å³ per atom, 1.58 g/cm³", "Neighbours: Ca has 12 Ca at 3.91 Å [cuboctahedron].", "Formation energy: 0.000 eV per atom, from fcc Ca (space group Fm-3m).", "Magnetism: no moments survive from a start with parallel spins. The first, coarse run had moments, which died in the relaxation.", "Band gap (PBE): none, so it is a metal. The density of states at the Fermi level, averaged over about 0.1 eV, is 1.46 per eV per atom."]}, "run_times": {"this_calculation": ["PBE single point (1 atom, 6×6×6 k-mesh, spin-polarised): 2 s on 4 vCPUs (Intel Xeon).", "PBE relaxation, 3 runs (1 atom): from 3 s (17×17×17 k-mesh, 2 steps) to 10 s (13×13×13 k-mesh, spin-polarised, 5 steps) on 4 vCPUs (Intel Xeon), summing to 21 s.", "PBE single point with band energies (1 atom, 1,024 k-points, bands at 177 k-points): 1 s on 4 vCPUs (Intel Xeon).", "Together these used 96 vCPU-seconds."]}}